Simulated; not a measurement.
{"material": "amorphous Hf₄₉Sc₃₅La₁₆ oxide", "nominal_atomic_percent": {"Hf": 17.85, "La": 5.83, "O": 63.57, "Sc": 12.75}, "how_its_cells_were_made": "The learned potential PET-MAD-S 1.6 cooled 6 melts of about 100 atoms (starting temperature 4200 to 4500 K) at 92 to 98 K/ps, with its pressure corrected to DFT's, to 45% of their starting temperature, and then to 300 K in a few ps. VASP, in r²SCAN+rVV10 without spin, then relaxed each glass's atoms and volume at 0 K. Springs kept the hot anions from pairing. So fast a quench leaves more disorder than a real glass has, and the composition may really crystallise or unmix.", "cells": 6, "density": {"method": "The volume that VASP's r²SCAN+rVV10 gave after the learned potential's quench.", "known_error": "It was 4% from the measured density (root mean square) in 45 oxide glasses and dense films.", "g_per_cm3": 7.13}, "thermal_conductivity": {"method": "Calculated by the harmonic theory of Allen and Feldman, in r²SCAN+rVV10 without spin, by our plane-wave PAW DFT code. That relaxed each cell's atoms again at its volume, to 0.003 eV/Å, and found its force constants by perturbation theory, at 500 eV and Γ. They were interpolated to 4×4×4 wavevectors, with the long-ranged forces of the Born charges. A mode's diffusivity sums its couplings to the others by the heat flux, and we gave that sum's delta function a Gaussian's standard deviation of 1.1 to 1.2 meV, which is four spacings of the lower half of the modes. The modes have Bose–Einstein statistics, and the structure is frozen at every temperature. Anharmonicity, the long free paths of sound waves, any electrons' heat and a film's interfaces are left out.", "known_error": "It usually reads low, and it failed its check on films. For about 55 bulk oxide glasses at room temperature, it gave a median 0.8 of the measured value, and 0.65 to 1.1 for eight in ten. About a quarter of those were measured as diffusivities, which we multiplied by our own heat capacities. For 19 oxide and nitride films the median was 0.8 too, but that range was 0.5 to 1.6, and it predicted the changes between one laboratory's films no better than assuming none. In–Zn and In–Ga–Zn oxides read 0.45 to 0.75, and no oxide of Hf or Zr could be checked. Other temperatures are nearly unchecked, and the cold values can be much lower still, as Si₃N₄'s was at 100 K.", "numerical_tests": "In tests on three to fourteen oxide cells each, other k-points, a higher cutoff or HSE06 moved the value at 300 K by under 2%. Twice the atoms moved Al₂O₃'s by 2%, and SiO₂'s by −1 ± 8%. VASP's force constants, with our own sum, agreed within 3% in two cells.", "at_300_k_w_per_m_k": 0.821, "its_standard_error_over_the_cells": 0.01, "by_cell_at_300_k_w_per_m_k": {"1": 0.795, "2": 0.789, "3": 0.837, "4": 0.846, "5": 0.818, "6": 0.839}, "thermal_diffusivity_at_300_k_mm2_per_s": 0.333, "by_temperature_w_per_m_k": {"100 K": 0.399, "150 K": 0.559, "200 K": 0.678, "250 K": 0.762, "300 K": 0.821, "400 K": 0.892, "500 K": 0.931, "600 K": 0.954}}, "minimum_thermal_conductivity": {"method": "Cahill and Pohl's formula, for comparison, with the speeds of sound from Voigt's averages of VASP's r²SCAN+rVV10 elastic constants. For those a learned potential proposed how the ions follow a strain.", "known_error": "For about 75 oxides and nitrides, the value at 300 K was a median 1.0 times the measured one, and 0.7 to 1.6 for eight in ten. Such cells' Young's moduli average about a fifth under the measured ones, so the speeds are probably a tenth low.", "longitudinal_and_transverse_speeds_km_per_s": [4.9, 2.52], "at_300_k_w_per_m_k": 0.9, "at_high_temperature_w_per_m_k": 1.0}, "thermodynamics": {"method": "Our harmonic sums over the same r²SCAN+rVV10 modes of our DFT code, at constant volume.", "known_error": "They weren't checked against measurements. They leave out anharmonicity, expansion, the glass transition and the configurational entropy.", "heat_capacity_j_per_g_k": {"100 K": 0.143, "150 K": 0.217, "200 K": 0.274, "250 K": 0.316, "300 K": 0.346, "400 K": 0.383, "500 K": 0.403, "600 K": 0.416}, "vibrational_entropy_at_300_k_j_per_k_and_mole_of_atoms": 20.5, "zero_point_energy_mev_per_atom": 65.0}, "vibrations": {"method": "Our sums over the same harmonic r²SCAN+rVV10 modes and Allen–Feldman diffusivities of our DFT code, with the cells pooled. A participation ratio is 1 where all atoms share a mode's energy equally.", "known_error": "They weren't checked against measurements. In four cells of various glasses, VASP's wavenumbers agreed within about 5 cm⁻¹ (root mean square). So small a cell describes the lowest band poorly, and overstates a localised mode's participation ratio.", "columns": ["per cent of the modes", "their mean diffusivity in mm²/s", "per cent of the conductivity at 300 K", "their mean participation ratio at Γ", "per cent of the infrared intensity at Γ, by the Born charges of every cell"], "by_wavenumber_per_cm": {"0 to 50": [1.8, 0.851, 5.8, 0.19, 0.2], "50 to 100": [7.9, 0.489, 14.8, 0.22, 0.9], "100 to 150": [9.8, 0.371, 13.7, 0.25, 1.9], "150 to 200": [8.8, 0.327, 10.5, 0.34, 4.5], "200 to 250": [8.1, 0.282, 8.1, 0.36, 6.2], "250 to 300": [7.7, 0.29, 7.5, 0.39, 11.1], "300 to 350": [8.4, 0.301, 8.1, 0.39, 15.3], "350 to 400": [8.2, 0.308, 7.6, 0.38, 16.9], "400 to 450": [7.8, 0.311, 6.7, 0.37, 14.0], "450 to 500": [7.6, 0.289, 5.6, 0.35, 11.3], "500 to 550": [6.6, 0.278, 4.3, 0.32, 7.1], "550 to 600": [5.2, 0.263, 2.9, 0.29, 4.3], "600 to 650": [3.8, 0.246, 1.8, 0.27, 2.0], "650 to 700": [3.5, 0.248, 1.5, 0.25, 1.6], "700 to 750": [2.8, 0.196, 0.8, 0.17, 1.4], "750 to 800": [1.6, 0.087, 0.2, 0.09, 0.9], "800 to 850": [0.5, 0.044, 0.0, 0.04, 0.4], "850 to 900": [0.1, 0.001, 0.0, 0.02, 0.0]}}, "dielectric_response": {"method": "Perturbation theory in r²SCAN+rVV10 by our DFT code, on a shifted 2×2×2 mesh, with the ions' part from the harmonic modes at Γ. One soft mode can dominate that part in a cell, so these are medians over every cell.", "known_error": "These weren't themselves checked against measurements. In 356 oxide cells both constants were a median 2% above those of a method in VASP, whose static constant erred by about 25% against measured oxides. That one was 1.6 to 1.8 times too high for five of nine films with much La or Zr, and only 0.4 to 0.6 of the four highest measured constants, those of Nb₂O₅, SrTa₂O₆, LaLuO₃ and a bismuth borate.", "electronic_dielectric_constant": 4.31, "static_dielectric_constant": 21.3, "mean_born_charges_e": {"Hf": 4.86, "La": 4.25, "O": -2.51, "Sc": 3.74}}, "run_times": ["r²SCAN+rVV10 relaxation, perturbation theory with a field and Allen–Feldman sums in our DFT code, 6 runs (96 to 104 atoms): 660 to 831 s each on 16 vCPUs (AMD EPYC)."]}